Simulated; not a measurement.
{"formula": "MnNiP", "space_group": "Pnma", "property": "orbital make-up of the electronic states", "method": {"name": "r²SCAN, with Löwdin's projections of the states", "program": "our DFT code", "known_error": "In our tests on 61 crystals, our DFT code and VASP agreed within 0.05 eV on a centre and 1 point on a share nine times in ten, but another choice of orbitals often changes a share by 10 to 60% of itself, and typically moves a centre by 0.1 eV, or by 0.3 for an early metal's d and 0.7 for a metal's p."}, "notes": ["Our DFT code projects the states on free atoms' orbitals, made orthogonal by Löwdin's method, and our own script averages over energy, so counts and shares are approximate.", "A shell's centre is the mean energy of the middle 80% of its filled states, over all its element's atoms, and its marks are the means around their 10% and 90% points. Its count includes its share of the bonds, so a formally empty shell has one too.", "Energies are from the Fermi level, and states are counted down to −12 eV, or −17 for P 3p. A shell may have gaps between its marks, so its centre is a mean and needn't be a level. Weight in a distant band can pull a mark far out, and the centre too.", "Densities of states are of both spins, and are converged to about 5%, except beside narrow peaks and in dips. Those at the Fermi level are averaged over about 0.1 eV, so beside a steep edge they take in its tail.", "The rest of the states lies in shells that aren't named, such as most elements' outer s, or in no orbital, as between the atoms. Most metals' empty p shells aren't projected on, so their neighbours' counts and shares take in part of that weight.", "The remaining notes are on the crystal's structure and ground state.", "r²SCAN can give a metal moments that are too large, or that the real one lacks, and can choose the wrong order.", "r²SCAN's large moments on Mn made several metals' volumes over 5% too large in our tests."], "structure": {"cell": {"a": 5.87, "b": 3.585, "c": 6.794}, "sites": [["Mn", "4c", 0.0286, 0.25, 0.1718], ["Ni", "4c", 0.1458, 0.25, 0.5617], ["P", "4c", 0.2651, 0.25, 0.8737]], "relaxed_in": "r²SCAN", "starting_structure": "a calculated one from the Materials Project"}, "values": {"filled_shells": {"Mn 3d": {"electrons_per_atom": 5.7, "centre_eV": -3.0, "lower_mark_eV": -5.4, "upper_mark_eV": -0.9}, "Ni 3d": {"electrons_per_atom": 8.9, "centre_eV": -2.68, "lower_mark_eV": -4.9, "upper_mark_eV": -1.1}, "P 3p": {"electrons_per_atom": 4.0, "centre_eV": -5.47, "lower_mark_eV": -7.6, "upper_mark_eV": -1.6}}, "states_at_the_fermi_level_per_eV_per_atom": 0.42, "mean_states_per_eV_per_atom_in_ranges_from_the_fermi_level": {"−1.5 to 0 eV": 0.64, "−0.3 to 0 eV": 0.49, "0 to 0.3 eV": 0.39, "0 to 1.5 eV": 0.48}, "shares_at_the_fermi_level_percent": {"Mn 3d": 36, "Ni 3d": 35, "P 3p": 21, "the rest": 8}, "states_at_the_fermi_level_per_eV_per_atom_of_its_element": {"Mn 3d": 0.46, "Ni 3d": 0.44, "P 3p": 0.27}}, "ground_state": {"method": "r²SCAN", "program": "our DFT code", "energy_above_hull_meV_per_atom": 0, "magnetic_order": "antiferromagnetic"}, "notes_on_the_results": {"notes": ["Within 1.5 eV of the Fermi level the density of states, per eV and atom and averaged over about 0.1 eV, is highest (0.96) at the lower end of that range. Within 1.5 eV of the Fermi level it is lowest (0.29) at +0.80 eV."]}, "run_times": {"this_property": ["Our DFT code, r²SCAN single point with density of states (12 atoms, 360 k-points, 1,980-point k-mesh for the density of states, spin-polarised): 1.8 min on 16 vCPUs (AMD EPYC)."]}}